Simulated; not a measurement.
{"material": "amorphous Al₀.₉Nb₀.₁O₁.₆ on 4H-SiC", "family": "amorphous insulators on GaN and silicon carbide", "design": {"channel": "4H-SiC", "host": "Al", "guest": "Nb", "share": 0.1, "nitrogen": 0}, "what": "band alignment of amorphous Al₀.₉Nb₀.₁O₁.₆ on 4H-SiC(0001)", "method": "The line-up is the mean of 10 stacks in r²SCAN, and the insulator's edges are the median of 6 vibrating cells in dielectric-dependent PBE0. All were quenched with the learned potential PET-MAD. The channel's edges are HSE06's, with spin–orbit coupling. The code is our DFT code, but for the channel's lattice and spin–orbit shift and the permittivity, which are VASP's. The interfaces are abrupt, with no interlayer. A stack has a gap if r²SCAN gives it over 0.3 eV at its one k-point. The others are averaged in, and the barriers are unsound if they are the majority. VASP is version 6.6.1, in our patched build r9 for the channel, and our patched build r10 for the permittivity. Stacks and cells of the glass are tested by their structures, with limits of our own, and those that fail are left out of the means. A stack fails if no chain of bonds leads through its insulator, if it holds a molecule of N₂, or if it partly crystallised. A cell of the glass fails for either of the last two reasons, and also counts as partly crystallised if neighbouring cations' bond-order vectors q₆ overlap by over 0.5 on average. One with a bond between two anions is also run in r²SCAN on 2×2×2 k-points, and fails unless it has a gap of at least 0.5 eV there. Any that fail several tests are counted under only one. The method's own check against measurements was made without these tests. In 1 of the 6 cells of the glass that count, the conduction edge passes over a different number of empty levels in the snapshot than at rest, so its shift with the vibrations is partly a change of level. PET-MAD gives forces in two ways, as the gradient of its energy and by a quicker direct prediction, which needn't agree with it. The glass alone was quenched with the gradient. The stacks, and the glasses in the method's own check against measurements, were quenched with the direct forces. On average, the middles of the stacks' films are 91% as dense as the glass. The optical permittivity is from r²SCAN in VASP.", "check_against_measurements": {"summary": "Barriers for holes were compared with 18 photoemission values from three groups, mostly of simple oxides on GaN. A change of insulator within one group's values was 0.63 eV off, against 1.03 eV for predicting no change, but among the metal oxides alone it was hardly better than predicting no change. Barriers for electrons failed the same check (1.6 eV off, no better than no change), and oxynitrides, the interface's own dipole and the other properties are unchecked.", "properties": {"barrier for holes": {"bar": "missed, with an error in a change of 0.63 eV, where 0.5 was allowed and predicting no change gives 1.03", "least_change_taken_as_resolved": "0.65 eV"}}, "failed": {"barrier for electrons": "an error in a change of 1.63 eV, against a bar of 0.50 and 1.60 for predicting no change"}}, "known_limit": "Against 12 measured cases on GaN and SiC, ten of this method's conduction edges were within about 0.8 eV, as often high as low. MgO's was about 3 eV too low, and that of an oxide of Al and Ti 1.5 eV too high. So a change in the barrier for electrons between insulators was no better than predicting none.", "caveats": ["By our own rule, a cell is partly crystallised if its cations' strongest Bragg peak is over half a perfect crystal's. Glassy ones have 0.15 to 0.4 of it, and some lie between.", "The hybrid's gaps of these glasses can miss those of real films by about 2 eV either way. Silica's is 9.9 eV against a measured 8.9 (Afanas'ev and Stesmans, 2000), and MgO's barriers on GaN are 2.3 eV for holes and 0.1 for electrons, against a measured 1.2 and 2.8 (Supardan and colleagues, 2019)."], "against_photoemission": "This very pair wasn't compared. In the check's Al₂O₃ on 4H-SiC, the insulator's conduction edge over the channel's valence edge is 0.82 eV below one group's measured value, and the barrier for holes is 0.71 eV above one group's measured value. This design may miss by another amount.", "percent_of_stacks_with_a_gap": 100.0, "channel_gap_ev": 3.137, "values": {"electron_barrier_ev": 0.794, "hole_barrier_ev": 3.12, "insulator_gap_ev": 7.051, "density_g_cm3": 3.175, "optical_permittivity": 2.882}, "standard_errors_of_sampling": {"electron_barrier_ev": 0.17, "hole_barrier_ev": 0.156, "insulator_gap_ev": 0.135, "density_g_cm3": 0.031, "optical_permittivity": 0.028}, "tests_of_the_structures": {"stacks": {"calculated": 10, "passed": 10}, "cells_of_the_glass": {"calculated": 6, "passed": 6}}, "definitions": "The barrier for holes is the channel's valence edge less the insulator's, and that for electrons is the insulator's conduction edge less the channel's. By our own rule, the glass's valence edge passes over one filled level for every 20 anions, which in oxides usually puts it 0.2 to 0.7 eV under the highest, and with nitrogen can put it further. Its conduction edge passes over up to as many empty levels that are spread over fewer than ten atoms.", "run_times": ["r²SCAN and HSE06 on the channel's crystal in our DFT code (8 atoms): 8 s on 16 vCPUs (Intel Xeon).", "melt and quench of the insulator on the channel with PET-MAD, 10 runs (289 atoms): 871 to 1,598 s each on 16 vCPUs (AMD EPYC, Intel Xeon).", "r²SCAN relaxation of the stack in our DFT code, 10 runs (385 atoms): 199 to 617 s each on 16 vCPUs (AMD EPYC, Intel Xeon).", "melt, quench and vibrations of the glass with PET-MAD, on its energy's gradient, 6 runs (120 atoms): 4,209 to 6,207 s each on 4 vCPUs (AMD EPYC).", "r²SCAN relaxation of the glass in our DFT code, 6 runs (120 atoms): 85 to 287 s each on 16 vCPUs (AMD EPYC, Intel Xeon).", "levels of the glass in our DFT code, once with HSE06 and twice with dielectric-dependent PBE0, 6 runs (120 atoms): 135 to 245 s each on 16 vCPUs (AMD EPYC)."]}